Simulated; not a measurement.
{"formula": "BiVO4", "space_group": "I4_1/amd", "property": "the elastic constants, and the bulk, shear and Young's moduli", "method": {"name": "small strains, starting from the crystal as relaxed in revPBE+D3", "program": "our DFT code", "run_in": "revPBE+D3", "as_run": ["Our DFT code strained the relaxed crystal, in revPBE+D3."], "in_general": "The cell is strained slightly along each independent direction, its atoms are relaxed, and the elastic constants are read from the stresses, in the ground state's own method and magnetic order. The moduli are Hill's means for a dense polycrystal at 0 K. They say how a perfect crystal gives at first, and nothing of when it yields or breaks. Our DFT code, VASP or ABINIT gives the forces and stresses, and our own scripts fit the constants to them. Outside our DFT code they also relax the atoms, and they correct VASP's stress for its cutoff."}, "notes": ["Our DFT code strained the relaxed crystal, in revPBE+D3."], "caution": "Some of these results are doubtful; see the notes after them.", "structure": {"origin_choice": 2, "cell": {"a": 7.323, "c": 6.472}, "sites": [["Bi", "4a", 0, 0.75, 0.125], ["V", "4b", 0, 0.25, 0.375], ["O", "16h", 0, 0.0679, 0.2064]], "relaxed_in": "revPBE+D3", "starting_structure": "a measured one from the Crystallography Open Database"}, "values": {"bulk_modulus_in_GPa": 116, "shear_modulus_in_GPa": 34, "Young's_modulus_in_GPa": 93}, "notes_on_the_results": {"notes": ["Elastic constants in GPa (atoms relaxed under strains of about 1%, x along a and y in the plane of a and b): C₁₁ = 200, C₁₂ = 39.3, C₁₃ = 83.6, C₃₃ = 261, C₄₄ = 34.8, C₆₆ = 7.3.", "A polycrystal, by Hill's mean: bulk modulus 116 GPa, shear modulus 34.1 GPa, Young's modulus 93.3 GPa, Poisson's ratio 0.37. The crystal is so anisotropic that the mean is only a rough guide, since Reuss's and Voigt's bounds put the shear modulus between 22.6 and 45.7 GPa."]}, "run_times": {"this_calculation": ["Our DFT code, revPBE+D3 relaxation in a fixed cell for the elastic constants, 2 runs (12 atoms, 5×5×5 k-mesh, 6 steps): 18 s each on 16 vCPUs (AMD EPYC).", "Our DFT code, revPBE+D3 relaxation in a fixed cell for the elastic constants, 2 runs (12 atoms, 5×5×5 k-mesh): 11 s (3 steps) and 13 s (4 steps) on 4 vCPUs (AMD EPYC).", "Together these used 11 vCPU-minutes."]}}